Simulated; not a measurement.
{"formula": "YPdIn", "space_group": "P-62m", "property": "surface energy and work function", "of": {"face": "(1 1 -2 0)", "terminations": ["In, with 2 Y at 0.42 Å beneath it as cut", "2 In, with 3 Pd at 1.00 Å beneath it as cut"]}, "method": {"name": "r²SCAN on a slab", "program": "dft", "known_error": "In our r²SCAN tests, work functions were 0.2 eV too low on average and up to 0.7 (37 faces of 16 crystals), and five elements' mean surface energies within 21% of measurement; compounds' are untested."}, "notes": ["The surface stress is rough: in our test on one face of a metal, it went from 0.8 to 1.9 N/m with the mesh and the thickness.", "The cut breaks 19.7 Y–In (3.20 to 3.35 Å), 9.8 Y–Pd (3.01 to 3.14 Å) and 7.9 Pd–In (2.89 Å) bonds per nm², for the two new faces together.", "The slab's two sides differ, so its energy and stress are their means, and any pair of numbers is in the order of the terminations.", "The slab is bare and stoichiometric. A learned potential (PET-OMat) chose its cut and starting positions, from which r²SCAN relaxed it, with its middle held. A reconstruction may have been missed, and no other thickness was tried."], "caution": "The crystal's structure or ground state is in some doubt; see the notes after the results.", "structure": {"cell": {"a": 7.7, "c": 3.814}, "sites": [["Y", "3f", 0.4078, 0, 0], ["Pd", "1a", 0, 0, 0], ["Pd", "2d", "1/3", "2/3", 0.5], ["In", "3g", 0.7408, 0, 0.5]], "relaxed_in": "r²SCAN", "starting_structure": "a calculated one from the Materials Project", "slab": {"atoms": 27, "thickness_A": 11.5, "surface_cell": {"a": 3.81, "b": 13.34, "gamma": 90.0}}}, "values": {"mean_surface_energy_J_per_m2": 1.3, "work_function_eV": [3.41, 3.95], "mean_tensile_surface_stress_averaged_over_directions_N_per_m": 0.9, "outer_atoms_move_out_from_slab_middle_A": [{"In": -0.07}, {"In": -0.05}]}, "ground_state": {"method": "r²SCAN", "program": "dft", "energy_above_hull_meV_per_atom": 0, "magnetic_order": "none"}, "notes_on_the_results": {"notes": ["Another cut of this face gives 1.35 J/m², as the mean of its two sides.", "The remaining notes are on the crystal's structure and ground state.", "Learned potentials relaxed some other structures of this formula and put them higher, and DFT didn't calculate them, so one may still be lower."]}, "run_times": {"this_property": ["The learned potential PET-OMat, first guess at the structure, which DFT may not use (9 atoms): 9 s on 4 vCPUs (Intel Xeon).", "The learned potential PET-OMat, screening and relaxations of candidate slabs, 3 runs (at most 112 atoms): from 37 s (1 face) to 2.2 min (10 faces) on 16 vCPUs, summing to 3.9 min.", "r²SCAN relaxation in a fixed cell, 5 runs (cell with vacuum): from 36 s (18 atoms, 50 k-points, 5 steps) to 2.0 min (36 atoms, 30 k-points, 6 steps) on 16 vCPUs (AMD EPYC), summing to 5.4 min.", "r²SCAN single point, 6 runs: from 46 s (18 atoms, 120 k-points, cell with vacuum) to 1.8 min (36 atoms, 60 k-points, cell with vacuum) on 16 vCPUs (AMD EPYC), summing to 6.8 min.", "r²SCAN single point, 3 runs (9 atoms): from 1.7 min (1,200 k-points) to 2.0 min (1,176 k-points) on 4 vCPUs (AMD EPYC), summing to 5.7 min.", "Together these used 4.7 vCPU-hours.", "These runs were for 5 cuts of its faces together."]}}